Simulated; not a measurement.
{"formula": "Cd2OSe", "space_group": "I-42d", "property": "point defect", "of": {"defect": "N on O's site"}, "method": {"name": "HSE06 supercell at one k-point, with the atoms held where r²SCAN left them after a search in PBEsol, and corrected for its size", "program": "VASP 6.6.1, with our DFT code for the band gap and the permittivities, and pydefect 0.10.1 for the correction", "known_error": "Only two deep acceptors' levels were checked, which were 0.06 and 0.13 eV deeper than measured."}, "notes": ["Charges from +1 to −1 were calculated, in a supercell of 48 atoms whose images lie 10.4 Å apart. There, at one mean-value k-point, away from Γ, VASP relaxed eight defect structures with PBEsol, and then, with r²SCAN, the best at each charge that the defect held. A relaxation stops, often at its first step in the second functional, once it is predicted to gain under 4 meV more in the first or 8 meV in the second, and that gain is counted. One that runs out of steps may have up to 50 meV left. The size correction (after Kumagai and Oba) uses a static permittivity of 12.2 to 12.7 by axis, from our DFT code's perturbation theory with r²SCAN. That functional gives this crystal a direct gap of only 0.29 eV, so the permittivity is a rough one, from a coarse k-mesh that avoids the points of high symmetry.", "Each charge's spin was chosen at a k-point that splits degenerate levels, and in PBEsol unless another came close there, so a higher one may be the true one. Only the nearest neighbours are listed, so longer bonds may be left out.", "The remaining notes are on the crystal's structure and ground state.", "The gap of an oxide of Zn, Cd, In or tetravalent Sn in r²SCAN is often half the real one."], "caution": "Some of these results are doubtful; see the notes after them.", "structure": {"cell": {"a": 5.609, "c": 10.962}, "sites": [["Cd", "8d", 0.1815, 0.25, 0.125], ["O", "4a", 0, 0, 0], ["Se", "4b", 0, 0, 0.5]], "relaxed_in": "r²SCAN", "starting_structure": "a calculated one from the Alexandria database"}, "values": {"host_band_gap_eV": 0.84, "stable_charges": [0, -1], "further_charges_may_be_stable": true, "transition_levels": [{"charges": "0/-1", "above_valence_band_eV": 0.73, "below_conduction_band_eV": 0.11}]}, "ground_state": {"method": "r²SCAN", "program": "our DFT code", "energy_above_hull_meV_per_atom": 84, "magnetic_order": "none"}, "notes_on_the_results": {"notes": ["VASP then ran HSE06 on four of the defect's structures and on the perfect cell, with the atoms held. Those are the states that were stable in r²SCAN or might become so, and the hybrid hasn't tested any other charge. The valence-band top is the perfect cell's highest level, moved by r²SCAN's step from its k-point to the true top, and the gap of 0.8 eV is HSE06's by our DFT code.", "A carrier is widely spread in the hybrid. In so small a cell its exchange with itself and the size correction then make its level too deep, so that isn't settled.", "A charge of +1 isn't counted, since its last carriers are probably the band's own, which only so small a cell holds near the defect.", "As the Fermi level rises through the gap, the defect's charge seems to go from +1 to 0, then −1. (+1/0) isn't settled, and came out 0.02 eV above the valence-band top and 0.81 eV below the conduction-band bottom. (0/−1) lies 0.73 eV above the valence-band top and 0.11 eV below the conduction-band bottom.", "Counting from the valence-band top, the study from r²SCAN's energies, in the same gap, has (0/−1) at 0.77 eV.", "At a charge of −1, it has 4 Cd at 2.14 Å, where O had 4 Cd at 2.21 Å. At a charge of 0, with one unpaired electron and 63% of the atoms' spin on one N, it has 4 Cd at 2.18 to 2.21 Å, where O had 4 Cd at 2.21 Å. At a charge of +1, with two unpaired electrons and 38% of the atoms' spin on one N, it has 4 Cd at 2.18 to 2.23 Å, where O had 4 Cd at 2.21 Å.", "At a charge of +1 a carrier has a wide orbital, which in so small a cell gains up to 0.13 eV too much by exchange with itself, so it may be bound that much less.", "At a charge of +1 at least one starting structure didn't settle, or rearranged the whole cell, and is left out.", "The level (0/−1) lies so near the conduction-band bottom that the charge −1 may not be stable."]}, "run_times": {"this_property": ["Our DFT code, r²SCAN single point (8 atoms, 75 k-points): 8 s on 4 vCPUs (Intel Xeon Platinum 8375C).", "Our DFT code, HSE06 single point (8 atoms, 5×5×5 k-mesh): 34 s on 16 vCPUs (AMD EPYC).", "Our DFT code, HSE06 single point with band energies (8 atoms, 5×5×5 k-mesh, bands at 3 k-points): 47 s on 16 vCPUs (AMD EPYC).", "Our DFT code, r²SCAN single point with band energies (8 atoms, 5×5×5 k-mesh, bands at 4 k-points): 7 s on 4 vCPUs (AMD EPYC).", "Our DFT code, r²SCAN DFPT permittivity and Born charges with their ground state (8 atoms, 75 k-points): 7.1 min on 4 vCPUs (Intel Xeon 6975P-C).", "Our DFT code, r²SCAN DFPT Γ-point phonons with their ground state (8 atoms, 75 k-points): 57 min on 4 vCPUs (Intel Xeon Platinum 8375C).", "pydefect, finite-size charge corrections, 16 runs: 2 s each on 4 vCPUs, summing to 32 s.", "Its runs, timed or not, include those on the perfect crystal, and the semilocal search for the defect's structures."]}}